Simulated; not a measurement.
{"formula": "GdAl", "space_group": "Cmcm", "property": "relaxed structure and formation energy", "method": {"name": "r²SCAN", "program": "dft", "known_error": "On alloys and other crystals with few anions or none in our tests, it missed measured formation enthalpies by 0.05 eV per atom and volumes by 1.5% on average. Its competing phases and elements may have used any of our builds. Put on one zero, their energies agreed within 0.13 meV per atom in nine of ten, but about one magnetic run in fifty ended in another state."}, "notes": ["A learned potential took the relaxation's first steps, and DFT finished it. No distortion of lower symmetry was looked for, except any that an order of spins or orbitals brings, so the crystal may be unstable against one.", "The hull is built from a list of measured and predicted phases of these elements, in the same method. Most of those were relaxed by a learned potential and then loosely by DFT, which in a few left the potential's cell as it was.", "The states at the Fermi level are averaged over about 0.1 eV.", "A label such as Al1 counts that element's sites, in the structure's order.", "The formation energy is relative to ferromagnetic hcp Gd and fcc Al.", "The relaxed crystal is itself among the listed phases, one from the Materials Project.", "r²SCAN can choose the wrong magnetic order in a metal."], "structure": {"cell": {"a": 9.095, "b": 7.504, "c": 5.607}, "sites": [["Gd", "8g", 0.1833, 0.3473, 0.25], ["Al", "4a", 0, 0, 0], ["Al", "4c", 0, 0.6945, 0.25]], "relaxed_in": "r²SCAN", "before_relaxation": {"source": "a calculated one from the Materials Project", "space_group": "Cmcm", "cell": {"a": 9.17, "b": 7.479, "c": 5.59}, "sites": [["Gd", "8g", 0.1851, 0.3472, 0.25], ["Al", "4a", 0, 0, 0], ["Al", "4c", 0, 0.6909, 0.25]]}}, "values": {"formation_energy_eV_per_atom": -0.442, "energy_above_hull_meV_per_atom": 30, "cohesive_energy_eV_per_atom": 4.25, "band_gap_eV": 0.0, "states_at_fermi_level_per_eV_per_atom": 0.38, "unenhanced_sommerfeld_coefficient_mJ_per_K2_per_mol_of_atoms": 0.89, "density_g_per_cm3": 6.4, "volume_Å3_per_atom": 23.92, "magnetic_order": "antiferromagnetic", "kind_of_order_is_decided_in_this_method": true, "net_moment_μB_per_formula_unit": 0.0, "dimensions_of_bonding": 3, "is_polar": false, "nearest_neighbours_Å": {"Al–Al": 2.69, "Gd–Al": 3.09}, "neighbours": {"Gd": "8 Al at 3.09 to 3.40 Å and 5 Gd (1 at 3.33, 2 at 3.39 and 2 at 3.62 Å)", "Al1": "4 Al (2 at 2.69 and 2 at 2.80 Å) and 8 Gd at 3.40 Å [icosahedron]", "Al2": "2 Al at 2.69 Å (63° apart) and 8 Gd (2 at 3.09, 2 at 3.10 and 4 at 3.28 Å)"}, "lowest_mixture_of_other_formulas": [{"formula": "Gd3Al2", "space_group": "P4_2/mnm", "share_of_atoms": 0.625, "formation_energy_eV_per_atom": -0.413, "structure_is_by_analogy": true}, {"formula": "GdAl2", "space_group": "Fd-3m", "share_of_atoms": 0.375, "formation_energy_eV_per_atom": -0.568, "structure_is_from": "the Materials Project"}], "energy_above_that_mixture_meV_per_atom": 30}, "measured": ["Measured on GdAl (rhombic, Pbcm): density 6.374 g/cm³ (X-ray density)."], "notes_on_the_results": {"notes": ["Another structure of this formula, in space group Cmcm too but with its atoms arranged differently, lies 8 meV per atom below the crystal. That structure has a formation energy of −0.450 eV per atom and 24.9 Å³ per atom, and is listed with 4 atoms in its primitive cell. On its own mesh of k-points, that structure's gap is zero in r²SCAN."]}, "run_times": {"relaxation_and_ground_state": ["r²SCAN single point, 6 runs (8 atoms, spin-polarised): from 9 s (48 k-points) to 23 s (240 k-points, light settings) on 4 vCPUs (AMD EPYC), summing to 1.9 min.", "r²SCAN single point, 13 runs (spin-polarised): from 9 s (16 atoms, 120 k-points, light settings) to 23 s (16 atoms, 240 k-points) on 16 vCPUs (AMD EPYC), summing to 3.0 min.", "r²SCAN relaxation, 4 runs (spin-polarised): from 13 s (8 atoms, 200 k-points, 5 steps) to 23 s (16 atoms, 96 k-points, 6 steps) on 16 vCPUs (AMD EPYC), summing to 75 s.", "r²SCAN single point with band energies (16 atoms, 240 k-points, bands at 142 k-points, spin-polarised): 66 s on 16 vCPUs (AMD EPYC).", "Together these used 93 vCPU-minutes."]}}